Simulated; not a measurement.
{"formula": "Ca2TiPd3Sb4", "space_group": "P-4m2", "property": "plasma frequency and Fermi velocity", "method": {"name": "r²SCAN", "program": "Our DFT code and BoltzTraP2 26.3.1", "known_error": "In our tests on 28 metals, its plasma frequencies missed the measured ones by 13% in the median and were mostly too high, most of all in the magnets Fe and FeSn, at 1.7 and 2.6 times the measured."}, "notes": ["BoltzTraP2 interpolated the bands from 11427 irreducible k-points. The sums over the Fermi surface are at 300 K, without spin–orbit coupling. The plasma frequency is Drude's, unscreened. All electrons are taken to have one mean free path λ, which isn't calculated. Correlations that make electrons heavier are left out.", "These are the figures of the magnetic order that is given, and can change much with that order.", "The remaining notes are on the crystal's structure and ground state.", "r²SCAN can give a metal moments that are too large, or that the real one lacks, and can choose the wrong order."], "caution": "The crystal's structure or ground state is in some doubt; see the notes after the results.", "structure": {"cell": {"a": 4.444, "c": 11.601}, "sites": [["Ca", "2g", 0, 0.5, 0.2549], ["Ti", "1a", 0, 0, 0], ["Pd", "1b", 0.5, 0.5, 0], ["Pd", "2g", 0, 0.5, 0.6369], ["Sb", "1c", 0.5, 0.5, 0.5], ["Sb", "1d", 0, 0, 0.5], ["Sb", "2g", 0, 0.5, 0.863]], "relaxed_in": "r²SCAN", "starting_structure": "a calculated one from the Alexandria database"}, "values": {"plasma_frequency_eV": 3.32, "rms_fermi_velocity_1e5_m_per_s": 5.66, "resistivity_times_mean_free_path_1e-16_ohm_m2": 29.3, "lowest_plasma_frequency_eV": 0.26, "highest_plasma_frequency_eV": 4.07, "resistivity_times_mean_free_path_along_best_axis_1e-16_ohm_m2": 19.6, "resistivity_times_mean_free_path_along_worst_axis_1e-16_ohm_m2": null}, "ground_state": {"method": "r²SCAN", "program": "our DFT code", "energy_above_hull_meV_per_atom": 69, "magnetic_order": "antiferromagnetic", "kind_of_order_is_decided_in_this_method": false}, "repeats": [{"of": "a sum over the Fermi surface", "report": ["Where the record gives no value, any figure that this repeat has for it isn't a value either.", "Fermi surface at 300 K, on the structure that our DFT code relaxed, by BoltzTraP2 on VASP's bands in r²SCAN without spin–orbit coupling. The figures below are only a guide, and don't count as a repeat, whether they agree or not.", "The plasma frequency is 3.85 eV in the ab plane and 0.64 along c, with a root mean square of 3.16. The root-mean-square velocity is 4.17 × 10⁵ m/s. On its own k-mesh and at 300 K, this sum has 0.51 states per eV and atom at the Fermi level.", "With one mean free path for all electrons, the resistivity times that path is 19.6 × 10⁻¹⁶ Ω m² in the ab plane and 238 along c, with a harmonic mean of 28.3.", "Each run chooses its own uniform k-mesh, which here has 153,164 points, so part of any difference from another run may be the mesh's.", "VASP's plasma frequency is 0.64, 3.85 and 3.85 eV in its principal directions. These figures aren't settled: between the two densest k-meshes that this tool runs, the lowest, the middle and the highest plasma frequency differ by 0.00, 0.28 and 0.28 eV, and their root mean square by 7%. These figures fail this tool's usual check of the slopes at some points, where the interpolated ones are about 8% too shallow.", "In these bands the largest site moment is 0.00 μB, against the ground state's 0.53 μB."], "run_times": {"this_calculation": ["BoltzTraP2, band interpolation and Boltzmann transport, 5 runs (10 atoms, 7 bands): from 4 s (45 irreducible k-points) to 21 s (1,440 irreducible k-points) on 4 vCPUs, summing to 42 s.", "BoltzTraP2, band interpolation and Boltzmann transport, 2 runs (10 atoms, 7 bands): 1.7 min (3,927 irreducible k-points) and 12 min (10,695 irreducible k-points) on 32 vCPUs (AMD EPYC)."]}}], "notes_on_the_results": {"notes": ["The plasma frequency is 4.07 eV in the ab plane and 0.26 along c, with a root mean square of 3.32. On their own k-mesh, these sums have 0.30 states per eV and atom at the Fermi level.", "The resistivity times λ is 19.6 × 10⁻¹⁶ Ω m² in the ab plane and 2300 along c, with a harmonic mean of 29.3. A product of over 999 isn't given as a value, since it is only rough, and the k-mesh's noise can make it far too low.", "The remaining notes are on the crystal's structure and ground state.", "The magnetic order is undecided, since the lowest states are too close to rank with confidence."]}, "run_times": {"this_property": ["Our DFT code, r²SCAN single point with band energies, 65 runs (20 atoms, 256 k-points, spin-polarised): from 55 s (bands at 30 k-points) to 6.7 min (bands at 381 k-points) on 16 vCPUs (AMD EPYC), summing to 5.4 h.", "BoltzTraP2, band interpolation and Boltzmann transport, 6 runs (20 atoms, 24 bands): from 6 s (30 irreducible k-points) to 53 s (2,079 irreducible k-points) on 4 vCPUs (AMD EPYC), summing to 95 s.", "BoltzTraP2, band interpolation and Boltzmann transport, 2 runs (20 atoms, 24 bands): 3.1 min (5,580 irreducible k-points) and 19 min (11,427 irreducible k-points) on 32 vCPUs (AMD EPYC).", "Together these used 98 vCPU-hours."]}}